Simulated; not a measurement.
{"material": "amorphous SiO₂/largely crystalline HfO₂ with an oxide layer of 75% Pb and 25% Sc", "family": "dipole layers between amorphous silica and largely crystalline hafnia", "design": {"dopant": "Sc", "codopant": "Pb", "share": 75}, "added_cations_1e14_per_cm2": {"Pb": 5.44, "Sc": 1.81}, "method": "Learned potentials made this structure. NEP89 quenched the two films, and PET-MAD relaxed them, and then, with every mass set to 25 u, melted the middle of the stack at 5000 K, held it at 3200 K for 4.5 ps, cooled it to 1400 K in 9 ps and then to 100 K, and relaxed it. r²SCAN at 500 eV (PAW, Γ point, dipole correction) then relaxed it for up to 12 steps, towards 0.12 eV/Å. Atoms tagged 0 stayed where the potentials put them, and those tagged 2 moved as one body. The undoped stacks' and crystalline oxides' values were calculated beforehand in the DFT code, with the same PAW files. A threshold shift is the vacuum step of a blank, which is the same stack with a layer of HfO₂, less this stack's.", "check_against_measurements": "This method missed its check: for six elements, differences between mean shifts were 0.32 V off, where 0.25 was allowed and predicting no change gives 0.44. That supports a large change's direction, and not its size. The other quantities are unchecked. No measured shift was compared for Pb. Measured with Sc alone, in other stacks: −0.05 V for a whole film of its oxide, with fixed charge taken out (Adachi et al., ECS Transactions 11(4), 157, 2007).", "limits": "There is no silicon channel, gate metal or fixed charge, and the layer was put at the interface by hand. The potentials have no explicit long-range electrostatics. PET-MAD's energies favour large dipoles more than r²SCAN's do, so it probably exaggerates differences between layers. The slab's free faces can set its gap. The melt's height is fixed by an assumed volume for each oxide, which the added thickness mostly repeats.", "note": "This is one small glass. Its step scatters from glass to glass by 0.6 to 1.2 V, depending on the layer, so only the mean of many is a prediction. A state's shares are as the DFT code divides it among the atoms, and another division would give other shares.", "zero_of_the_shifts": "The blank only adds HfO₂ to HfO₂, which should shift nothing, yet its vacuum step lies 0.26 ± 0.05 V from that of the stack with no layer, for an unknown cause. So the zero of these shifts is unsure by about that much, and those from the blank were mostly more negative than the measured ones.", "threshold_shift_of_all_cells_V": {"mean": -0.781, "standard_error": 0.069, "cells": 127, "mean_from_the_stack_with_no_layer": -0.507}, "r2SCAN": {"vacuum_step_hafnia_less_silica_eV": -1.342, "slab_gap_eV": 3.598, "highest_filled_state_shares": {"O": 0.77, "Si": 0.01, "Hf": 0.02, "Pb": 0.2, "Sc": 0.0}, "lowest_empty_state_shares": {"O": 0.39, "Si": 0.02, "Hf": 0.07, "Pb": 0.5, "Sc": 0.01}, "threshold_shift_V": -0.047, "largest_force_left_eV_per_angstrom": 0.071, "dopants": {"Pb": {"effective_coordination_number": 3.25, "oxygen_bond_angstrom": 2.353, "share_of_its_oxygens_on_Si": 0.56, "share_of_its_oxygens_on_Hf": 0.38}, "Sc": {"effective_coordination_number": 5.03, "oxygen_bond_angstrom": 2.103, "share_of_its_oxygens_on_Si": 0.09, "share_of_its_oxygens_on_Hf": 0.82}}, "Si_O_Si_bridges": 44, "oxygens_on_one_Si": 8, "O_O_bonds": 0}, "structure_from_the_learned_potentials": {"cell_angstrom": [10.5, 10.5, 29.0], "elements": "O O O Si O O Si Si O O O O O O Si O O Si Si O O O Si O O Si Si Si Si O O O Si Si O O O O O O O O O Si O Si O O O O O O Si Si Si O Si O Si O Si O O Si O Si Si O O O O O O O Hf O O O Hf O O O Hf O O O O Hf Hf Hf O Hf Hf Hf O Hf Hf O Hf O Hf Hf O O O Hf Hf O O O O O Hf O O O Hf O O O Hf Hf O Hf O Hf Hf O O O O O O O O O Hf O O O O O O O O Pb O Sc Pb O O O O Pb Sc O Pb Pb O Pb O", "tags": "00101011101100111000011000001111010101111000110011001100011111110000110021212221121112122211212111211121221221111212221222212111111222112222121211111111111111111", "positions_angstrom": [[1.993, 1.491, 8.679], [4.124, 2.274, 7.282], [2.231, 9.045, 12.227], [9.264, 4.665, 5.758], [8.404, 8.636, 9.683], [5.684, 2.677, 5.25], [4.639, 9.981, 9.358], [3.7, 4.015, 11.001], [8.563, 0.501, 10.354], [8.797, 4.752, 7.312], [7.09, 8.73, 12.1], [0.916, 5.846, 9.633], [2.145, 7.383, 7.742], [10.11, 0.345, 8.434], [6.542, 5.106, 10.549], [0.695, 0.199, 10.98], [3.499, 3.598, 9.468], [0.971, 0.713, 7.671], [4.201, 2.12, 5.676], [4.209, 0.537, 5.314], [8.827, 8.846, 5.767], [4.065, 2.675, 11.829], [8.746, 10.111, 9.012], [0.707, 1.694, 6.388], [6.186, 9.282, 5.747], [2.077, 8.446, 6.509], [9.853, 7.606, 6.077], [4.667, 9.713, 6.135], [5.017, 1.323, 11.71], [2.723, 2.374, 14.64], [7.592, 4.248, 11.473], [6.65, 4.611, 9.005], [0.854, 7.152, 8.706], [9.02, 3.536, 11.068], [7.365, 2.613, 7.381], [5.022, 4.982, 11.101], [4.688, 10.034, 7.723], [3.117, 9.688, 9.87], [0.678, 6.732, 12.287], [0.898, 8.382, 9.825], [4.247, 0.185, 12.572], [10.065, 7.369, 7.703], [2.804, 2.816, 5.103], [7.881, 3.848, 8.299], [5.065, 0.869, 10.122], [2.484, 1.048, 15.558], [1.689, 9.894, 7.114], [1.978, 3.761, 7.38], [10.23, 4.501, 11.461], [6.96, 6.654, 10.609], [3.549, 8.567, 5.834], [7.71, 10.076, 7.77], [3.373, 9.552, 13.312], [0.942, 5.551, 11.265], [2.926, 2.761, 8.249], [8.186, 3.61, 5.084], [1.425, 3.113, 5.995], [5.698, 8.831, 9.811], [9.699, 0.626, 11.527], [6.652, 4.891, 16.431], [7.052, 8.29, 10.549], [9.502, 2.213, 11.902], [6.43, 1.604, 12.389], [1.745, 9.451, 10.714], [9.304, 6.249, 5.341], [7.235, 2.443, 5.759], [7.643, 9.903, 6.16], [7.726, 0.898, 5.468], [8.873, 3.289, 9.469], [2.39, 4.784, 11.56], [0.268, 4.088, 5.424], [0.856, 7.983, 5.526], [8.25, 4.806, 23.863], [4.112, 8.22, 20.296], [1.706, 3.054, 23.487], [0.909, 1.22, 16.061], [8.248, 1.307, 23.859], [0.235, 10.055, 22.102], [9.621, 8.304, 22.388], [9.326, 1.302, 20.336], [4.11, 1.358, 20.156], [0.233, 3.056, 22.1], [5.341, 8.082, 18.607], [8.552, 2.356, 15.03], [1.169, 3.18, 18.122], [2.958, 10.062, 21.904], [4.55, 9.926, 18.433], [1.707, 10.055, 23.489], [1.707, 6.553, 23.483], [6.958, 6.554, 23.491], [1.629, 1.228, 19.753], [2.616, 3.072, 19.749], [4.373, 8.306, 22.386], [2.863, 10.04, 19.72], [3.001, 8.306, 23.855], [8.241, 10.134, 19.78], [8.045, 6.732, 19.797], [1.61, 8.278, 20.092], [6.954, 3.054, 23.488], [9.093, 2.639, 18.132], [7.969, 2.79, 19.788], [10.485, 4.733, 18.348], [0.558, 1.305, 23.915], [6.371, 6.168, 18.966], [3.001, 4.804, 23.854], [9.621, 1.305, 22.388], [7.795, 3.234, 16.632], [5.81, 8.308, 23.916], [5.483, 3.053, 22.098], [9.496, 10.031, 18.242], [6.137, 2.01, 16.462], [2.573, 10.192, 14.596], [5.05, 1.446, 18.09], [2.959, 6.556, 21.9], [6.963, 8.544, 19.697], [5.485, 6.556, 22.101], [4.368, 1.304, 22.388], [0.56, 4.807, 23.913], [9.038, 4.8, 19.946], [8.209, 10.055, 21.904], [6.956, 10.055, 23.488], [9.619, 4.805, 22.388], [8.251, 8.305, 23.861], [5.065, 4.865, 17.932], [0.56, 8.302, 23.914], [2.596, 6.434, 19.85], [0.242, 8.355, 18.622], [5.897, 7.656, 16.691], [8.977, 7.086, 18.058], [1.576, 9.773, 18.076], [8.256, 7.349, 14.711], [8.207, 6.555, 21.905], [0.235, 6.554, 22.094], [5.809, 4.804, 23.912], [4.056, 5.039, 16.115], [3.869, 6.622, 18.251], [4.372, 4.804, 22.384], [5.807, 1.304, 23.914], [2.954, 3.05, 21.9], [3.0, 1.306, 23.863], [4.031, 4.83, 20.196], [8.205, 3.058, 21.904], [1.065, 6.496, 18.206], [5.487, 10.056, 22.095], [3.555, 1.008, 16.749], [6.341, 7.125, 13.409], [9.406, 10.304, 12.882], [7.759, 6.587, 16.438], [0.188, 3.053, 14.734], [3.947, 3.173, 18.206], [9.355, 4.774, 16.63], [1.421, 4.77, 20.064], [6.888, 1.025, 19.292], [10.285, 8.175, 13.757], [0.425, 1.153, 18.095], [6.523, 3.479, 18.632], [7.418, 0.452, 14.001], [3.56, 7.223, 15.883], [9.446, 8.306, 20.285], [4.69, 3.378, 14.708], [4.306, 8.339, 13.832]]}, "structure_after_r2SCAN": {"cell_angstrom": [10.5, 10.5, 29.0], "elements": "O O O Si O O Si Si O O O O O O Si O O Si Si O O O Si O O Si Si Si Si O O O Si Si O O O O O O O O O Si O Si O O O O O O Si Si Si O Si O Si O Si O O Si O Si Si O O O O O O O Hf O O O Hf O O O Hf O O O O Hf Hf Hf O Hf Hf Hf O Hf Hf O Hf O Hf Hf O O O Hf Hf O O O O O Hf O O O Hf O O O Hf Hf O Hf O Hf Hf O O O O O O O O O Hf O O O O O O O O Pb O Sc Pb O O O O Pb Sc O Pb Pb O Pb O", "tags": "00101011101100111000011000001111010101111000110011001100011111110000110021212221121112122211212111211121221221111212221222212111111222112222121211111111111111111", "positions_angstrom": [[1.993, 1.491, 8.679], [4.124, 2.274, 7.282], [2.195, 8.923, 12.117], [9.264, 4.665, 5.758], [8.388, 8.622, 9.669], [5.684, 2.677, 5.25], [4.618, 9.94, 9.338], [3.712, 4.013, 10.976], [8.554, 0.483, 10.344], [8.797, 4.752, 7.312], [7.017, 8.744, 12.061], [0.934, 5.849, 9.631], [2.145, 7.383, 7.742], [10.11, 0.345, 8.434], [6.575, 5.088, 10.56], [0.699, 0.202, 10.965], [3.509, 3.626, 9.441], [0.971, 0.713, 7.671], [4.201, 2.12, 5.676], [4.209, 0.537, 5.314], [8.827, 8.846, 5.767], [4.011, 2.632, 11.764], [8.747, 10.099, 9.005], [0.707, 1.694, 6.388], [6.186, 9.282, 5.747], [2.077, 8.446, 6.509], [9.853, 7.606, 6.077], [4.667, 9.713, 6.135], [4.959, 1.272, 11.663], [2.499, 2.221, 14.389], [7.645, 4.246, 11.471], [6.662, 4.614, 9.011], [0.854, 7.152, 8.706], [9.049, 3.498, 11.045], [7.365, 2.613, 7.381], [5.06, 4.931, 11.113], [4.688, 10.034, 7.723], [3.087, 9.659, 9.812], [0.613, 6.676, 12.282], [0.833, 8.398, 9.784], [4.136, 0.158, 12.505], [10.065, 7.369, 7.703], [2.804, 2.816, 5.103], [7.881, 3.848, 8.299], [5.042, 0.827, 10.087], [2.253, 0.925, 15.335], [1.689, 9.894, 7.114], [1.978, 3.761, 7.38], [10.309, 4.403, 11.412], [6.968, 6.64, 10.621], [3.549, 8.567, 5.834], [7.71, 10.076, 7.77], [3.294, 9.475, 13.202], [0.958, 5.525, 11.254], [2.926, 2.761, 8.249], [8.186, 3.61, 5.084], [1.425, 3.113, 5.995], [5.664, 8.773, 9.771], [9.694, 0.583, 11.514], [6.464, 4.705, 16.1], [7.029, 8.279, 10.521], [9.488, 2.17, 11.896], [6.355, 1.55, 12.368], [1.715, 9.439, 10.655], [9.304, 6.249, 5.341], [7.235, 2.443, 5.759], [7.643, 9.903, 6.16], [7.726, 0.898, 5.468], [8.877, 3.262, 9.451], [2.435, 4.818, 11.557], [0.268, 4.088, 5.424], [0.856, 7.983, 5.526], [8.019, 4.622, 23.535], [3.902, 8.029, 19.957], [1.475, 2.869, 23.159], [0.673, 1.074, 15.794], [8.017, 1.123, 23.531], [0.003, 9.871, 21.774], [9.39, 8.12, 22.06], [9.126, 1.113, 20.007], [3.902, 1.176, 19.836], [0.001, 2.872, 21.772], [5.148, 7.91, 18.263], [8.415, 2.194, 14.773], [0.985, 3.018, 17.808], [2.726, 9.877, 21.576], [4.369, 9.748, 18.108], [1.476, 9.87, 23.161], [1.476, 6.369, 23.155], [6.726, 6.37, 23.163], [1.431, 1.054, 19.428], [2.415, 2.897, 19.421], [4.142, 8.122, 22.057], [2.664, 9.864, 19.379], [2.77, 8.122, 23.527], [8.036, 9.951, 19.452], [7.845, 6.558, 19.486], [1.398, 8.107, 19.78], [6.722, 2.87, 23.16], [8.913, 2.462, 17.831], [7.776, 2.608, 19.472], [10.306, 4.564, 18.065], [0.327, 1.121, 23.587], [6.19, 5.995, 18.637], [2.77, 4.62, 23.526], [9.389, 1.12, 22.06], [7.614, 3.063, 16.34], [5.578, 8.124, 23.588], [5.252, 2.869, 21.769], [9.28, 9.837, 17.909], [5.984, 1.787, 16.18], [2.404, 10.04, 14.447], [4.867, 1.274, 17.793], [2.728, 6.372, 21.571], [6.767, 8.365, 19.349], [5.254, 6.372, 21.773], [4.137, 1.12, 22.06], [0.329, 4.623, 23.585], [8.842, 4.62, 19.648], [7.977, 9.871, 21.576], [6.725, 9.87, 23.16], [9.388, 4.621, 22.06], [8.02, 8.12, 23.533], [4.88, 4.702, 17.614], [0.329, 8.118, 23.586], [2.402, 6.272, 19.52], [0.051, 8.177, 18.307], [5.714, 7.455, 16.37], [8.815, 6.885, 17.772], [1.375, 9.596, 17.757], [8.204, 7.236, 14.526], [7.976, 6.37, 21.577], [0.004, 6.37, 21.766], [5.578, 4.62, 23.584], [3.863, 4.853, 15.821], [3.674, 6.457, 17.917], [4.141, 4.62, 22.055], [5.576, 1.12, 23.586], [2.723, 2.866, 21.572], [2.768, 1.122, 23.535], [3.823, 4.674, 19.877], [7.974, 2.874, 21.576], [0.891, 6.325, 17.875], [5.256, 9.872, 21.767], [3.303, 0.907, 16.541], [6.228, 7.093, 13.308], [9.386, 10.228, 12.837], [7.613, 6.38, 16.174], [0.02, 2.981, 14.488], [3.788, 3.019, 17.924], [9.165, 4.606, 16.349], [1.215, 4.604, 19.749], [6.695, 0.851, 18.98], [10.228, 8.138, 13.736], [0.197, 0.982, 17.805], [6.352, 3.319, 18.312], [7.314, 0.28, 13.908], [3.314, 6.999, 15.57], [9.24, 8.132, 19.965], [4.52, 3.16, 14.453], [4.255, 8.296, 13.718]]}, "run_times": ["melt and quench of 2 cells with the learned potential PET-MAD, 64 runs (161 atoms): 2,574 to 8,389 s each on 4 vCPUs (AMD EPYC, Intel Xeon).", "r²SCAN relaxation, 128 runs (161 atoms): 114 to 1,259 s each on 16 vCPUs (AMD EPYC, Intel Xeon).", "HSE06 single point, 4 runs (161 atoms): 429 to 962 s each on 16 vCPUs (AMD EPYC, Intel Xeon)."]}